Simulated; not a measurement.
{"formula": "ZnBeTe2", "space_group": "Pmn2_1", "property": "point defect", "of": {"defect": "F on Te's site", "site": ["Te", "2a", 0, 0.1013, 0.3837]}, "method": {"name": "r²SCAN+rVV10 supercell at one k-point, searched from several starting structures in PBEsol, corrected for its size, and set against HSE06's band edges", "program": "VASP 6.6.1, with our DFT code for the band edges and the permittivity, and pydefect 0.10.1 for the correction"}, "notes": ["Charges from +1 to −3 were calculated, in a supercell of 48 atoms whose images lie 9.9 Å apart. There, at one mean-value k-point, away from Γ, VASP relaxed 21 defect structures with PBEsol, and then, with r²SCAN+rVV10, the best at each charge that the defect held. A relaxation stops, often at its first step in the second functional, once it is predicted to gain under 4 meV more in the first or 8 meV in the second, and that gain is counted. One that runs out of steps may have up to 50 meV left. The size correction (after Kumagai and Oba) uses a static permittivity of 9.0 to 9.3 by axis. Of two sites it is on the one that is lowest at a charge of +1, by 0.24 eV in PBEsol. Its other charges were started only there, and on another site its levels may differ.", "F₂ is taken as no richer than at 1000 K and 1 bar, and all else is at 0 K.", "The remaining notes are on the crystal's structure and ground state.", "The gap in r²SCAN+rVV10 is typically 20 to 30% too narrow, by our tests.", "With spin–orbit coupling a gap in r²SCAN+rVV10 is usually too narrow, so it needn't be nearer the real one than the gap without."], "caution": "Some of these results are doubtful; see the notes after them.", "structure": {"cell": {"a": 4.121, "b": 7.19, "c": 6.796}, "sites": [["Zn", "2a", 0, 0.0901, 0], ["Be", "2a", 0, 0.4222, 0.4972], ["Te", "2a", 0, 0.1013, 0.3837], ["Te", "2a", 0, 0.4316, 0.8623]], "relaxed_in": "r²SCAN+rVV10", "starting_structure": "a calculated one from the Alexandria database"}, "values": {"host_band_gap_eV": 2.57, "stable_charges": [1, -1, -2, -3], "transition_levels": [{"charges": "+1/-1", "above_valence_band_eV": 0.94, "below_conduction_band_eV": 1.63}, {"charges": "-1/-2", "above_valence_band_eV": 2.28, "below_conduction_band_eV": 0.29}, {"charges": "-2/-3", "above_valence_band_eV": 2.5, "below_conduction_band_eV": 0.08}], "formation_energy_with_fermi_level_at_valence_band_top_eV": {"+1": 1.68, "0": 3.04, "-1": 3.56, "-2": 5.84, "-3": 8.34}, "formation_energy_with_fermi_level_in_mid_gap_eV": 2.28, "growth_for_these_energies": {"favours_the_defect": "most", "chemical_potentials_from_elements_at_0_K_eV": {"F": -5.29, "Te": -0.92}, "in_equilibrium_with": ["the phases into which the crystal would decompose, in its place", "elemental Be", "solid BeTe from the Materials Project", "solid BeF₂ from the Materials Project"]}, "unpaired_electrons": {"+1": 0, "-1": 0, "-2": 1, "-3": 0}, "capture_of_a_carrier": {"charge_before": 0, "captures": "hole", "zero_phonon_line_eV": 1.36, "relaxation_energy_eV": 0.97, "mean_phonon_energy_meV": 16, "huang_rhys_factor": 62.3, "classical_barrier_to_nonradiative_capture_eV": 0.04, "emission_peak_if_radiative_eV": null, "emission_width_at_300_K_eV": null}}, "ground_state": {"method": "r²SCAN+rVV10", "program": "our DFT code", "energy_above_hull_meV_per_atom": 24, "magnetic_order": "none"}, "notes_on_the_results": {"notes": ["Aligned by the mean electrostatic potential, HSE06's valence-band top lies 0.27 eV below r²SCAN+rVV10's, and its conduction-band bottom 0.21 eV above r²SCAN+rVV10's, whose gap is 2.10 eV with the supercell's settings. These values leave out spin–orbit coupling, which narrows the ground state's gap by 0.25 eV. Unless it is said below, a deep level stays put while those edges move, so its depth changes by that edge's shift.", "The level (+1/−1) takes more than one electron at once (negative U), and there the charge 0 lies 0.42 eV higher.", "At a charge of +1, it has 1 Be at 1.46 Å, where Te had 1 Be at 2.43 Å and 3 Zn at 2.60 Å (of which 3 Zn are now 3.12 to 3.33 Å away), and lies 0.7 Å off the site. At a charge of −1, it has 1 Be at 1.47 Å and 2 Zn at 2.56 to 2.80 Å, where Te had 1 Be at 2.43 Å and 3 Zn at 2.60 Å (of which 1 Zn is now 2.81 Å away), and lies 1.0 Å off the site, and one Zn atom has moved 1.5 Å towards the defect's site. At a charge of −2, with one unpaired electron and 55% of the atoms' spin on three Zn, it has 1 Be at 1.46 Å and 1 Zn at 2.40 Å, where Te had 1 Be at 2.43 Å and 3 Zn at 2.60 Å (of which 2 Zn are now 2.95 Å away), and lies 1.0 Å off the site, and one Zn atom has moved 1.7 Å towards the defect's site. At a charge of −3, it has 1 Be at 1.45 Å and 2 Zn at 2.53 to 2.72 Å, where Te had 1 Be at 2.43 Å and 3 Zn at 2.60 Å (of which 1 Zn is now 3.01 Å away), and lies 1.2 Å off the site, and one Zn atom has moved 1.4 Å towards the defect's site.", "These energies put the crystal 24 meV per atom above its competing phases of other formulas, which is within the functional's error, so it is taken as level with them, which narrows the chemical potentials' range or fixes them.", "At a charge of 0 the defect can capture a hole from the valence-band top, which frees 1.36 eV. The atoms then move, by 9.5 amu^½ Å in mass-weighted distance, and give 0.97 eV to phonons, so the emission peaks at 0.39 eV. Of that relaxation, 0.06 eV is the correction for the cell's size, mostly for the ions' polarisation beyond it. The motion and its forces are only those within the cell. By the forces that set off that motion, the phonons' mean energy is 16 meV, and so the Huang–Rhys factor is 62. That makes the band 0.29 eV wide at half its height in the cold, and 0.54 eV at 300 K. The two states' parabolas cross 0.04 eV up, which is the classical barrier to capture without light. Any error in HSE06's gap passes into these energies. This capture is at the level (+1/0), 1.36 eV above the valence-band top and 1.21 eV below the conduction-band bottom. That isn't among the levels above, since the state at a charge of 0 misses being stable by 0.42 eV where it comes nearest. In that state, with one unpaired electron and 47% of the atoms' spin on two Zn, it has 1 Be at 1.48 Å and 2 Zn at 2.63 to 2.72 Å, where Te had 1 Be at 2.43 Å and 3 Zn at 2.60 Å (of which 1 Zn is now 3.37 Å away), and lies 0.8 Å off the site. Stiff modes rule the phonons' mean energy, so the Huang–Rhys factor is a lower bound. By these energies so much of what the capture frees goes to phonons that it would hardly give light, so its peak and width are only for information. In our tests in GaN, this method's emission peaks were 0.15 to 0.9 eV too low.", "That near the conduction-band bottom, and at so high a charge, (−1/−2) and (−2/−3) may not lie in the gap at all, given the error of the correction for the cell's size.", "The size correction reaches 2.2 eV, so the energy at a charge of −3 is less sure. The level (−2/−3) lies inside r²SCAN's own conduction band, and would leave the gap if it moved with that edge to HSE06's. The charge −2 is stable by only 0.11 eV, which is within this method's error, so it may not be stable at all. Only the nearest neighbours are listed, so longer bonds may be left out. HSE06 often makes so wide a gap too narrow, by a few tenths of an eV or, in the widest, by over 2 eV, so levels may lie further from one edge or both than is given, and one just inside the true gap may be missed. The edges' error also passes into the formation energies of charged states, and of those with a shallow or localised carrier."], "on_the_method": {"known_error": "Twenty donors' levels were 0.15 eV from measured ones on average, but the seven deeper than 0.1 eV were 0.4 off and the worst 1.4; formation energies were 0.5 eV off for Schottky and Frenkel pairs, nearly all in halides, and a like calculation of neutral oxygen vacancies was 0.8 eV off."}}, "run_times": {"this_property": ["Our DFT code, r²SCAN single point, 2 runs (8 atoms): 4 s (54 k-points) and 10 s (180 k-points) on 4 vCPUs (AMD EPYC).", "Our DFT code, r²SCAN single point with band energies, 4 runs (8 atoms, 54 k-points): from 6 s (bands at 7 k-points) to 14 s (bands at 78 k-points) on 4 vCPUs (AMD EPYC), summing to 34 s.", "Our DFT code, HSE06 single point with band energies (8 atoms, 54 k-points, bands at 3 k-points): 48 s on 16 vCPUs (AMD EPYC).", "Our DFT code, r²SCAN single point with band energies (8 atoms, 108 k-points, bands at 4 k-points): 16 s on 4 vCPUs (AMD EPYC).", "Our DFT code, r²SCAN DFPT Γ-point phonons, permittivity and Born charges with their ground state (8 atoms, 72 k-points, further k-points of its own for the field's response): 38 s on 16 vCPUs (AMD EPYC).", "pydefect, finite-size charge corrections, 24 runs: 2 to 4 s each on 4 vCPUs, summing to 52 s.", "Its runs, timed or not, include those on the perfect crystal, and any on an element, but not those behind its hull of competing phases."]}}